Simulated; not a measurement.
{"formula": "CaYGa2", "space_group": "Fm-3m", "property": "optical response and colour of a metal", "method": {"name": "r²SCAN", "program": "dft", "known_error": "In our tests on 21 metals, its reflectance near 633 nm missed the measured one by 4 percentage points in the median, but by 19 to 28 in copper, TiN and AuAl₂, and in an earlier test by 38 in VN."}, "notes": ["The spectrum is that of independent particles, without local fields or spin–orbit coupling. The free electrons' damping isn't calculated, but taken as 0.1 eV. The transitions between bands are smeared by 0.1 eV, and their lifetimes, which would smooth peaks and dips, are left out.", "A reflectance is a flat surface's at normal incidence, and the colour is that of its mirror reflection in daylight. They and ε are means over polarisations. The film is free-standing and has that mean ε, and the sunlight is AM1.5G. The sphere is far smaller than the wavelength, and a value for a range is a mean over photon energy.", "The lowest plasmon is taken as the first energy at which ε₁ rises through zero with an ε₂ under 2, or under 5 if that zero is sharp. The strongest peak of energy loss can lie far higher. Over 8 eV ε₁ often grazes zero, so the plasmon can be many eV wide, and another zero could have counted. Its energy hasn't been tested against measurement."], "structure": {"cell": {"a": 7.199}, "sites": [["Ca", "4a", 0, 0, 0], ["Y", "4b", 0.5, 0.5, 0.5], ["Ga", "8c", 0.25, 0.25, 0.25]], "relaxed_in": "r²SCAN", "starting_structure": "a calculated one from the Alexandria database"}, "values": {"unscreened_plasma_energy_of_free_electrons_eV": 5.41, "lowest_plasmon_eV": 11.62, "interband_onset_eV": null, "reflectance_percent": {"450 nm": 67, "550 nm": 61, "633 nm": 53, "650 nm": 51}, "permittivity_at_633_nm": {"ε1": 7.0, "ε2": 24}, "interband_ε2": {"0.5 eV": 19, "0.75 eV": 21, "1 eV": 15, "1.25 eV": 14, "1.5 eV": 17, "2 eV": 25, "3 eV": 12, "5 eV": 4.2}, "colour_CIELAB": {"L*": 82, "a*": -3, "b*": -6, "C*": 7}, "sunlight_absorbed_by_an_opaque_piece_percent": 39, "daylight_through_a_10_nm_film_percent": 16, "absorption_of_a_small_sphere_in_water_um2_per_um3": {"400 to 700 nm": 12, "700 to 1350 nm": 7.2}, "mean_interband_ε2_from_800_to_2500_nm": 16}, "ground_state": {"method": "r²SCAN", "program": "dft", "energy_above_hull_meV_per_atom": 101, "magnetic_order": "none"}, "notes_on_the_results": {"notes": ["The mean ε₁ first rises through zero at 1.32 eV, but with an ε₂ of 15 that is too damped to count as a plasmon. The lowest zero that is sharp, or has little loss, is the plasmon at 11.62 eV.", "Up to 8 eV, the mean ε₂ of the transitions between bands has local peaks of 28 at 2.2 eV and 6.9 at 5.4 eV. It is already over 1 at 0.3 eV, the lowest energy that is looked at, so no onset is given. A clear window, in which it stays under 1 just above the plasmon, is looked for only where the plasmon lies under 5 eV.", "Between 0.5 and 5 eV, a small sphere of it in water absorbs with its most prominent peak at 4.28 eV, where its cross-section for each volume is 109 μm² per μm³ and ε is −2.9 + 4.1i. The sphere's plasmon needs ε₁ near −3.5 and a small ε₂."]}, "run_times": {"this_property": ["r²SCAN single point with independent-particle optics (4 atoms, 9×9×9 k-mesh, 62 bands, k·p interpolation between the k-points): 13 s on 4 vCPUs (AMD EPYC)."]}}